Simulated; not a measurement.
{"formula": "TiS3", "space_group": "Cmcm", "property": "electric field gradients and quadrupole couplings", "method": {"name": "r²SCAN+rVV10", "program": "dft", "known_error": "In our tests on 74 crystals, 83 quadrupole couplings of various elements lay typically 10% from the measured ones, and within 25% four times in five, though small ones can be far off."}, "notes": ["The gradients are for atoms at rest. Vzz is the tensor's principal value of largest size. A coupling is the size of eQVzz/h, for the isotope's tabulated quadrupole moment Q (Stone, IAEA, INDC(NDS)-0833, 2021). A site's number counts its element's sites in the structure's order."], "caution": "The crystal's structure or ground state is in some doubt; see the notes after the results.", "structure": {"cell": {"a": 4.993, "b": 17.749, "c": 3.404}, "sites": [["Ti", "4c", 0, 0.175, 0.25], ["S", "4c", 0, 0.7253, 0.25], ["S", "8g", 0.204, 0.9095, 0.25]], "relaxed_in": "r²SCAN+rVV10", "starting_structure": "a calculated one from the Alexandria database"}, "values": {"sites": {"Ti": {"Vzz_1e21_V_per_m2": -0.157, "asymmetry": 0.17, "Vzz_axis": "along a", "isotope": "49Ti", "quadrupole_coupling_size_MHz": 0.935, "highest_NQR_line_MHz": 0.2}, "S1": {"Vzz_1e21_V_per_m2": 1.51, "asymmetry": 0.73, "isotope": "33S", "quadrupole_coupling_size_MHz": 2.53, "highest_NQR_line_MHz": 1.37}, "S2": {"Vzz_1e21_V_per_m2": 20.2, "asymmetry": 0.14, "isotope": "33S", "quadrupole_coupling_size_MHz": 33.9, "highest_NQR_line_MHz": 17.0}}}, "ground_state": {"method": "r²SCAN+rVV10", "program": "dft", "energy_above_hull_meV_per_atom": 5, "magnetic_order": "none"}, "notes_on_the_results": {"notes": ["The remaining notes are on the crystal's structure and ground state.", "The crystal lies 5 meV per atom above another structure of this formula, a measured one (COD 1520546) in space group P2_1/m.", "In r²SCAN+rVV10, a gap as narrow as this crystal's is often half the real one, or less."]}, "run_times": {"this_property": ["r²SCAN+rVV10 single point with electric field gradients (8 atoms, 288 k-points): 14 s on 4 vCPUs (AMD EPYC)."]}}